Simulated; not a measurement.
{"formula": "Ba2CuZnCr2F14", "space_group": "C2/c", "property": "electric field gradients and quadrupole couplings", "method": {"name": "r²SCAN+U (U = 3 eV on Cu and 1 eV on Cr)", "program": "dft", "known_error": "In our tests on 74 crystals, none a known magnet or with a U, 83 quadrupole couplings lay typically 10% from the measured ones, but small ones can be far off, and in four salts with nearly degenerate d orbitals Fe's Mössbauer splittings were mostly 1.6 to 3 times too large."}, "notes": ["The gradients are for atoms at rest. Vzz is the tensor's principal value of largest size. A coupling is the size of eQVzz/h, for the isotope's tabulated quadrupole moment Q (Stone, IAEA, INDC(NDS)-0833, 2021). A site's number counts its element's sites in the structure's order.", "The gradients are those of the magnetic state, whose order, uneven filling of the orbitals or slight distortion can give a site a gradient or an asymmetry that the structure's symmetry forbids. Where it makes a site's atoms differ, the largest is given. An NQR line leaves out the hyperfine field of that order, which would split it.", "The remaining notes are on the crystal's structure and ground state.", "In our tests on five chlorides and bromides, the gap in r²SCAN with a U was up to 1.5 eV too narrow. We have tested no fluoride, whose gap may be several eV too narrow.", "r²SCAN+U can choose the wrong magnetic order, or give one to a crystal that really has none."], "caution": "Some of these results are doubtful; see the notes after them.", "structure": {"cell": {"a": 13.933, "b": 5.177, "c": 14.393, "beta": 91.14}, "sites": [["Ba", "8f", 0.1862, 0.4359, 0.1201], ["Cu", "4a", 0, 0, 0], ["Zn", "4e", 0, 0.9481, 0.25], ["Cr", "8f", 0.1186, 0.4922, 0.3734], ["F", "8f", 0.0053, 0.3873, 0.6629], ["F", "8f", 0.0516, 0.0655, 0.1219], ["F", "8f", 0.0764, 0.3108, 0.4827], ["F", "8f", 0.1111, 0.1989, 0.291], ["F", "8f", 0.1343, 0.2125, 0.9527], ["F", "8f", 0.1694, 0.3034, 0.7759], ["F", "8f", 0.2462, 0.4105, 0.4107]], "relaxed_in": "r²SCAN+U (U = 3 eV on Cu and 1 eV on Cr)", "starting_structure": "a calculated one from the Materials Project"}, "values": {"sites": {"Ba": {"Vzz_1e21_V_per_m2": -4.44, "asymmetry": 0.42, "isotope": "137Ba", "quadrupole_coupling_size_MHz": 25.3, "highest_NQR_line_MHz": 13.0}, "Cu": {"Vzz_1e21_V_per_m2": -23.4, "asymmetry": 0.4, "Vzz_axis": "at 88° to its shortest bond (to F)", "isotope": "63Cu", "quadrupole_coupling_size_MHz": 124, "highest_NQR_line_MHz": 63.7}, "Zn": {"Vzz_1e21_V_per_m2": 4.17, "asymmetry": 0.61, "isotope": "67Zn", "quadrupole_coupling_size_MHz": 12.3, "highest_NQR_line_MHz": 3.47}, "Cr": {"Vzz_1e21_V_per_m2": -1.93, "asymmetry": 0.31, "isotope": "53Cr", "quadrupole_coupling_size_MHz": 7.0, "highest_NQR_line_MHz": 3.55}, "F1": {"Vzz_1e21_V_per_m2": -8.15, "asymmetry": 0.85}, "F2": {"Vzz_1e21_V_per_m2": 9.87, "asymmetry": 0.59}, "F3": {"Vzz_1e21_V_per_m2": 9.96, "asymmetry": 0.59}, "F4": {"Vzz_1e21_V_per_m2": 9.07, "asymmetry": 0.32}, "F5": {"Vzz_1e21_V_per_m2": 6.54, "asymmetry": 0.4}, "F6": {"Vzz_1e21_V_per_m2": 7.17, "asymmetry": 0.1}, "F7": {"Vzz_1e21_V_per_m2": 7.2, "asymmetry": 0.25}}}, "ground_state": {"method": "r²SCAN+U", "program": "dft", "energy_above_hull_meV_per_atom": 16, "magnetic_order": "ferrimagnetic", "kind_of_order_is_decided_in_this_method": false}, "notes_on_the_results": {"notes": ["By Löwdin's projections, Cu's d orbitals hold 9.15 electrons, and dxy + dx²−y² − (dxz + dyz)/2 − dz² is −0.77, with z along the axis of Vzz. These counts move charge from anions to cations, so they compare only between sites with like neighbours, and to about 0.03 electron. A positive imbalance makes Vzz more positive, but uneven p orbitals, which aren't counted, often outweigh it.", "Where the asymmetry is near 1, Vzz's sign and axis say little.", "The remaining notes are on the crystal's structure and ground state.", "The magnetic order is undecided, since the lowest states are too close to rank with confidence.", "The electrons with a U may settle in several states, and this is the lowest that a search found in this cell."]}, "run_times": {"this_property": ["r²SCAN+U single point with electric field gradients (40 atoms, 80 k-points, spin-polarised): 78 s on 16 vCPUs (AMD EPYC).", "r²SCAN+U single point (40 atoms, 80 k-points, spin-polarised): 2.4 min on 16 vCPUs (AMD EPYC).", "Together these used 59 vCPU-minutes."]}}